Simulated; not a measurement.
{"formula": "Li2TlAlTe4", "space_group": "I-4", "property": "effective masses", "method": {"name": "r²SCAN+rVV10 without spin–orbit coupling or phonons, as the bare bands' conductivity masses, averaged over each edge's carriers at 300 K", "program": "The DFT code and BoltzTraP2 26.3.1", "known_error": "Without spin–orbit coupling, masses in compounds of Tl, Pb, Bi, Po or At can be far off, and in our tests on two lead chalcogenides were about four times the measured ones or more."}, "notes": ["A carrier's mass is the harmonic mean over directions.", "The distance to the next band is the least at one k-point, among the states within 0.1 eV of the edge.", "Spin–orbit coupling on its heavy atoms can change the masses markedly.", "Coordinates of k are in the reciprocal axes of the conventional cell.", "The remaining notes are on the crystal's structure and ground state.", "The gap in r²SCAN+rVV10 is typically 20 to 30% too narrow, by our tests.", "With spin–orbit coupling a gap in r²SCAN+rVV10 is usually too narrow, so it needn't be nearer the real one than the gap without."], "values": {"electron_mass_mₑ": 0.5, "electron_masses_by_direction_mₑ": {"in the ab plane": 0.49, "along c": 0.5}, "electron_density_of_states_mass_mₑ": 0.46, "effective_density_of_conduction_states_at_300_K_per_cm3": 7.9e+18, "conduction_bottom_at": "zone-boundary point k = (0, 0, 1)", "distance_to_the_next_conduction_band_eV": 1.65, "hole_mass_mₑ": 0.83, "hole_masses_by_direction_mₑ": {"in the ab plane": 0.87, "along c": 0.76}, "hole_density_of_states_mass_mₑ": 2.1, "effective_density_of_valence_states_at_300_K_per_cm3": 7.5e+19, "valence_top_at": "Γ", "distance_to_the_next_valence_band_eV": 0.0}, "structure": {"cell": {"a": 6.405, "c": 12.332}, "sites": [["Li", "2a", 0, 0, 0], ["Li", "2c", 0, 0.5, 0.25], ["Tl", "2b", 0, 0, 0.5], ["Al", "2d", 0, 0.5, 0.75], ["Te", "8g", 0.2316, 0.2496, 0.8671]], "relaxed_in": "r²SCAN+rVV10", "starting_structure": "a calculated one from the Open Quantum Materials Database"}, "ground_state": {"method": "r²SCAN+rVV10", "program": "dft", "energy_above_hull_meV_per_atom": 44, "magnetic_order": "none"}, "run_times": {"this_property": ["r²SCAN+rVV10 single point with band energies (8 atoms, 36 k-points, bands at 34 k-points): 15 s on 4 vCPUs (Intel Xeon).", "r²SCAN+rVV10 single point with band energies, 5 runs (8 atoms, 36 k-points): from 11 s (bands at 226 k-points) to 20 s (bands at 320 k-points) on 16 vCPUs (Intel Xeon), summing to 79 s.", "BoltzTraP2, band interpolation and Boltzmann transport (8 atoms, 4 bands, 740 irreducible k-points): 16 s on 4 vCPUs (Intel Xeon).", "Together these used 23 vCPU-minutes."]}}